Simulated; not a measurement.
{"formula": "AuZn3", "space_group": "Pm-3n", "property": "plasma frequency and Fermi velocity", "method": {"name": "r²SCAN", "program": "The DFT code and BoltzTraP2 26.3.1", "known_error": "In our tests on 28 metals, its plasma frequencies missed the measured ones by 13% in the median and were mostly too high, most of all in the magnets Fe and FeSn, at 1.7 and 2.6 times the measured."}, "notes": ["BoltzTraP2 interpolated the bands from 330 irreducible k-points. The sums over the Fermi surface are at 300 K, without spin–orbit coupling. The plasma frequency is Drude's, unscreened. All electrons are taken to have one mean free path λ, which isn't calculated. Correlations that make electrons heavier are left out."], "caution": "The crystal's structure or ground state is in some doubt; see the notes after the results.", "values": {"plasma_frequency_eV": 4.73, "rms_fermi_velocity_1e5_m_per_s": 6.79, "resistivity_times_mean_free_path_1e-16_ohm_m2": 17.1}, "structure": {"cell": {"a": 7.851}, "sites": [["Au", "2a", 0, 0, 0], ["Au", "6c", 0.25, 0, 0.5], ["Zn", "24k", 0, 0.1637, 0.3001]], "relaxed_in": "r²SCAN", "starting_structure": "a measured one from the Crystallography Open Database"}, "ground_state": {"method": "r²SCAN", "program": "dft", "energy_above_hull_meV_per_atom": 0, "magnetic_order": "none"}, "notes_on_the_results": {"notes": ["On their own k-mesh, these sums have 0.28 states per eV and atom at the Fermi level.", "The remaining notes are on the crystal's structure and ground state.", "Learned potentials relaxed some other structures of this formula and put them higher, and DFT didn't calculate them, so one may still be lower."]}, "run_times": {"this_property": ["r²SCAN single point with band energies, 3 runs (32 atoms, 5×5×5 k-mesh): from 44 s (bands at 19 k-points) to 3.5 min (bands at 140 k-points) on 4 vCPUs (Intel Xeon), summing to 5.4 min.", "r²SCAN single point with band energies, 4 runs (32 atoms, 5×5×5 k-mesh): from 3 s (bands at 60 k-points) to 5 s (bands at 320 k-points) on one H100 GPU, summing to 19 s.", "r²SCAN single point with band energies, 2 runs (32 atoms, 5×5×5 k-mesh): 65 s (bands at 330 k-points) and 93 s (bands at 320 k-points) on 16 vCPUs (AMD EPYC).", "BoltzTraP2, band interpolation and Boltzmann transport, 5 runs (32 atoms, 8 bands): from 9 s (60 irreducible k-points) to 13 s (330 irreducible k-points) on 4 vCPUs (AMD EPYC), summing to 59 s.", "Together these used 68 vCPU-minutes and 19 s of an H100."]}}